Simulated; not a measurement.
{"material": "amorphous SiO₂/largely crystalline HfO₂ with an oxide layer of 75% Sr and 25% Li", "family": "dipole layers between amorphous silica and largely crystalline hafnia", "design": {"dopant": "Sr", "codopant": "Li", "share": 25}, "added_cations_1e14_per_cm2": {"Li": 1.81, "Sr": 5.44}, "method": "Learned potentials made this structure. NEP89 quenched the two films, and PET-MAD relaxed them, and then, with every mass set to 25 u, melted the middle of the stack at 5000 K, held it at 3200 K for 4.5 ps, cooled it to 1400 K in 9 ps and then to 100 K, and relaxed it. r²SCAN at 500 eV (PAW, Γ point, dipole correction) then relaxed it for up to 12 steps, towards 0.12 eV/Å. Atoms tagged 0 stayed where the potentials put them, and those tagged 2 moved as one body. The undoped stacks' and crystalline oxides' values were calculated beforehand in the DFT code, with the same PAW files. A threshold shift is the vacuum step of a blank, which is the same stack with a layer of HfO₂, less this stack's.", "check_against_measurements": "This method missed its check: for six elements, differences between mean shifts were 0.32 V off, where 0.25 was allowed and predicting no change gives 0.44. That supports a large change's direction, and not its size. The other quantities are unchecked. No measured shift was compared for Li. Measured with Sr alone, in other stacks: the most negative of five caps of unknown dose (Kirsch et al., Applied Physics Letters, 2008), whose shifts were 0.25 to 0.6 V in size (Sivasubramani et al., VLSI Symposium 2007).", "limits": "There is no silicon channel, gate metal or fixed charge, and the layer was put at the interface by hand. The potentials have no explicit long-range electrostatics. PET-MAD's energies favour large dipoles more than r²SCAN's do, so it probably exaggerates differences between layers. The slab's free faces can set its gap. The melt's height is fixed by an assumed volume for each oxide, which the added thickness mostly repeats.", "note": "This is one small glass. Its step scatters from glass to glass by 0.6 to 1.2 V, depending on the layer, so only the mean of many is a prediction. A state's shares are as the DFT code divides it among the atoms, and another division would give other shares.", "zero_of_the_shifts": "The blank only adds HfO₂ to HfO₂, which should shift nothing, yet its vacuum step lies 0.26 ± 0.05 V from that of the stack with no layer, for an unknown cause. So the zero of these shifts is unsure by about that much, and those from the blank were mostly more negative than the measured ones.", "threshold_shift_of_all_cells_V": {"mean": -1.219, "standard_error": 0.075, "cells": 128, "mean_from_the_stack_with_no_layer": -0.954}, "r2SCAN": {"vacuum_step_hafnia_less_silica_eV": 0.147, "slab_gap_eV": 3.772, "highest_filled_state_shares": {"O": 0.94, "Si": 0.03, "Hf": 0.01, "Li": 0.0, "Sr": 0.02}, "lowest_empty_state_shares": {"O": 0.67, "Si": 0.3, "Hf": 0.0, "Li": 0.01, "Sr": 0.01}, "threshold_shift_V": -1.774, "largest_force_left_eV_per_angstrom": 1.306, "dopants": {"Li": {"effective_coordination_number": 2.54, "oxygen_bond_angstrom": 1.895, "share_of_its_oxygens_on_Si": 0.67, "share_of_its_oxygens_on_Hf": 0.33}, "Sr": {"effective_coordination_number": 5.19, "oxygen_bond_angstrom": 2.559, "share_of_its_oxygens_on_Si": 0.65, "share_of_its_oxygens_on_Hf": 0.48}}, "Si_O_Si_bridges": 41, "oxygens_on_one_Si": 14, "O_O_bonds": 0}, "structure_from_the_learned_potentials": {"cell_angstrom": [10.5, 10.5, 29.0], "elements": "O O O Si O Si Si Si O O O O O O Si O Si Si O O O O O O Si O Si O O Si Si Si O Si O O O Si Si O O O O O O O O Si O O O Si O Si O O O O O O Si O Si O Si O Si O Si O Si O O O O O O O Hf O O O O O O Hf Hf Hf O Hf O Hf O O Hf O O O O O O O O O O Hf O O Hf O O O O Hf O Hf Hf O O O O Hf O Hf O O Hf O O O Hf Hf O O Hf Hf Hf Hf O Hf Hf O O Hf Li O O O Sr Sr Li Sr O Sr O O Sr Sr O", "tags": "101000111111111001111000110001010101111100111011101011100000001001110000112112112122122211111222121211211222112211112222212112211111212222212221111111111111111", "positions_angstrom": [[5.638, 8.215, 11.837], [4.009, 0.845, 5.985], [8.918, 2.59, 13.491], [4.506, 9.771, 6.1], [3.148, 3.468, 6.452], [2.521, 4.906, 7.048], [3.163, 4.528, 9.92], [8.496, 3.053, 9.329], [4.449, 1.637, 14.757], [8.46, 7.564, 12.552], [6.754, 3.359, 12.052], [10.105, 9.74, 12.598], [2.045, 5.385, 10.73], [6.713, 6.04, 13.738], [3.756, 2.868, 15.662], [4.399, 2.02, 8.345], [7.486, 9.611, 6.291], [3.72, 1.691, 9.822], [2.33, 0.781, 13.244], [2.915, 0.367, 10.127], [7.544, 10.0, 11.852], [7.993, 0.663, 6.15], [10.472, 0.589, 6.534], [8.596, 8.468, 5.877], [5.952, 9.82, 11.627], [4.694, 4.532, 10.529], [9.773, 7.464, 6.432], [3.448, 8.718, 5.388], [9.188, 4.302, 8.562], [3.8, 0.412, 13.824], [3.411, 1.947, 7.047], [7.568, 6.189, 12.414], [0.634, 7.739, 5.543], [8.393, 3.405, 12.258], [2.069, 1.305, 7.705], [5.008, 0.094, 12.662], [2.035, 7.367, 12.646], [8.864, 9.014, 11.92], [2.22, 6.966, 11.152], [6.904, 3.331, 9.46], [2.666, 6.396, 6.34], [0.243, 10.16, 8.93], [9.24, 8.608, 10.353], [2.648, 2.976, 10.02], [8.711, 5.016, 12.3], [9.349, 5.873, 6.36], [5.69, 9.914, 9.988], [6.746, 9.266, 16.469], [1.364, 7.957, 10.059], [8.902, 1.745, 8.428], [4.982, 2.0, 10.792], [9.834, 4.478, 7.073], [3.771, 7.172, 10.6], [5.851, 3.357, 10.716], [9.098, 2.83, 10.833], [1.863, 9.152, 7.228], [10.144, 7.732, 8.009], [6.03, 9.548, 5.518], [9.42, 3.087, 6.268], [0.948, 4.583, 7.222], [9.185, 1.55, 6.828], [3.348, 5.159, 8.406], [5.405, 7.088, 10.637], [7.209, 9.273, 7.854], [2.166, 7.961, 6.114], [4.921, 3.951, 16.067], [10.487, 8.556, 9.366], [6.624, 6.097, 11.055], [1.078, 0.036, 7.59], [4.611, 9.432, 7.697], [5.838, 8.989, 8.652], [5.655, 7.423, 9.04], [9.575, 0.734, 16.139], [5.878, 4.264, 19.975], [1.718, 4.273, 23.559], [5.862, 0.614, 19.87], [3.085, 7.718, 19.773], [4.156, 0.764, 23.609], [9.897, 0.908, 18.068], [7.972, 9.068, 17.595], [1.753, 2.526, 21.603], [0.62, 2.561, 17.872], [1.716, 0.773, 23.556], [6.969, 7.767, 23.56], [0.614, 0.837, 19.967], [5.594, 4.267, 22.086], [0.346, 4.27, 22.084], [8.262, 6.016, 23.184], [0.624, 4.254, 19.943], [7.262, 2.536, 19.506], [8.59, 6.128, 17.838], [1.961, 5.966, 19.44], [5.915, 5.942, 18.074], [4.159, 4.266, 23.61], [5.594, 0.765, 22.087], [9.407, 0.769, 23.612], [3.1, 0.902, 19.593], [1.755, 9.518, 21.602], [5.88, 7.889, 19.846], [9.41, 4.268, 23.609], [0.644, 7.747, 19.89], [3.649, 9.481, 18.057], [9.726, 2.521, 21.794], [5.85, 2.558, 18.106], [9.393, 4.2, 16.087], [8.26, 9.516, 23.185], [9.73, 9.521, 21.796], [4.477, 2.516, 21.796], [7.379, 9.467, 19.582], [3.148, 4.107, 19.426], [7.004, 6.018, 21.6], [9.728, 6.018, 21.79], [3.384, 6.029, 17.853], [4.717, 4.329, 18.106], [6.129, 0.197, 16.933], [9.747, 4.321, 18.016], [8.259, 2.518, 23.187], [4.479, 9.515, 21.794], [7.005, 9.512, 21.603], [6.969, 4.27, 23.556], [1.718, 7.767, 23.553], [4.6, 0.823, 18.184], [1.755, 6.015, 21.597], [9.949, 7.731, 18.052], [0.604, 5.99, 17.968], [4.479, 6.016, 21.794], [0.343, 0.771, 22.086], [8.436, 0.648, 19.544], [0.526, 9.598, 18.089], [8.392, 4.306, 19.636], [2.014, 9.524, 19.485], [1.866, 2.533, 19.491], [9.41, 7.766, 23.606], [8.49, 7.81, 19.755], [0.346, 7.767, 22.081], [5.597, 7.765, 22.087], [3.01, 6.015, 23.182], [3.009, 2.517, 23.185], [4.159, 7.765, 23.61], [7.335, 6.036, 19.489], [3.01, 9.514, 23.184], [7.002, 2.516, 21.604], [6.966, 0.766, 23.556], [4.527, 7.598, 18.315], [3.048, 9.149, 9.514], [2.461, 3.446, 15.008], [10.116, 7.982, 16.058], [7.312, 9.097, 14.998], [1.268, 8.932, 14.294], [0.35, 2.58, 15.061], [9.087, 9.534, 15.56], [5.042, 7.669, 14.329], [8.534, 2.524, 17.927], [7.353, 2.23, 15.717], [5.6, 8.133, 16.667], [3.442, 2.224, 17.222], [0.874, 1.058, 11.414], [8.523, 6.311, 15.367], [3.627, 9.54, 14.649]]}, "structure_after_r2SCAN": {"cell_angstrom": [10.5, 10.5, 29.0], "elements": "O O O Si O Si Si Si O O O O O O Si O Si Si O O O O O O Si O Si O O Si Si Si O Si O O O Si Si O O O O O O O O Si O O O Si O Si O O O O O O Si O Si O Si O Si O Si O Si O O O O O O O Hf O O O O O O Hf Hf Hf O Hf O Hf O O Hf O O O O O O O O O O Hf O O Hf O O O O Hf O Hf Hf O O O O Hf O Hf O O Hf O O O Hf Hf O O Hf Hf Hf Hf O Hf Hf O O Hf Li O O O Sr Sr Li Sr O Sr O O Sr Sr O", "tags": "101000111111111001111000110001010101111100111011101011100000001001110000112112112122122211111222121211211222112211112222212112211111212222212221111111111111111", "positions_angstrom": [[5.598, 8.205, 11.84], [4.009, 0.845, 5.985], [9.202, 2.622, 13.342], [4.506, 9.771, 6.1], [3.148, 3.468, 6.452], [2.521, 4.906, 7.048], [3.184, 4.543, 9.928], [8.484, 3.06, 9.307], [4.407, 1.615, 14.589], [8.489, 7.586, 12.488], [6.842, 3.324, 12.041], [10.14, 9.772, 12.331], [2.055, 5.386, 10.745], [6.685, 6.13, 13.743], [4.277, 2.963, 15.512], [4.399, 2.02, 8.345], [7.486, 9.611, 6.291], [3.732, 1.71, 9.829], [2.283, 0.939, 13.202], [2.918, 0.388, 10.105], [7.511, 10.018, 11.807], [7.993, 0.663, 6.15], [10.472, 0.589, 6.534], [8.596, 8.468, 5.877], [5.922, 9.796, 11.612], [4.711, 4.547, 10.55], [9.773, 7.464, 6.432], [3.448, 8.718, 5.388], [9.188, 4.302, 8.562], [3.765, 0.4, 13.694], [3.411, 1.947, 7.047], [7.556, 6.244, 12.433], [0.634, 7.739, 5.543], [8.489, 3.451, 12.214], [2.069, 1.305, 7.705], [4.938, 0.149, 12.516], [2.109, 7.354, 12.668], [8.827, 9.037, 11.842], [2.225, 6.973, 11.16], [6.9, 3.339, 9.451], [2.666, 6.396, 6.34], [0.243, 10.16, 8.93], [9.125, 8.593, 10.257], [2.66, 2.996, 10.006], [8.706, 5.061, 12.306], [9.349, 5.873, 6.36], [5.665, 9.906, 9.974], [6.876, 9.371, 15.837], [1.316, 7.948, 10.096], [8.902, 1.745, 8.428], [4.992, 2.035, 10.787], [9.834, 4.478, 7.073], [3.76, 7.174, 10.565], [5.882, 3.371, 10.737], [9.144, 2.877, 10.778], [1.863, 9.152, 7.228], [10.144, 7.732, 8.009], [6.03, 9.548, 5.518], [9.42, 3.087, 6.268], [0.948, 4.583, 7.222], [9.185, 1.55, 6.828], [3.348, 5.159, 8.406], [5.402, 7.09, 10.635], [7.209, 9.273, 7.854], [2.166, 7.961, 6.114], [5.697, 3.778, 15.735], [10.446, 8.557, 9.378], [6.626, 6.107, 11.056], [1.078, 0.036, 7.59], [4.611, 9.432, 7.697], [5.838, 8.989, 8.652], [5.655, 7.423, 9.04], [10.438, 0.549, 15.83], [6.761, 4.302, 19.59], [2.616, 4.234, 23.222], [6.741, 0.619, 19.511], [4.017, 7.656, 19.365], [5.055, 0.725, 23.271], [10.848, 0.857, 17.737], [7.697, 9.07, 17.295], [2.651, 2.487, 21.265], [1.492, 2.539, 17.474], [2.615, 0.734, 23.218], [7.868, 7.728, 23.222], [1.484, 0.838, 19.588], [6.493, 4.228, 21.748], [1.244, 4.23, 21.746], [9.161, 5.977, 22.846], [1.524, 4.22, 19.589], [8.185, 2.444, 19.162], [9.528, 6.036, 17.67], [2.902, 5.924, 19.111], [6.895, 5.931, 17.576], [5.058, 4.227, 23.272], [6.492, 0.726, 21.749], [10.306, 0.73, 23.274], [3.946, 0.888, 19.328], [2.653, 9.478, 21.264], [6.755, 7.725, 19.576], [10.308, 4.229, 23.272], [1.58, 7.679, 19.611], [4.605, 9.495, 17.862], [10.624, 2.482, 21.456], [6.77, 2.532, 17.769], [10.039, 4.266, 15.787], [9.159, 9.476, 22.847], [10.629, 9.482, 21.458], [5.376, 2.476, 21.458], [8.149, 9.393, 19.23], [4.072, 4.146, 19.164], [7.903, 5.979, 21.263], [10.627, 5.979, 21.453], [4.341, 6.015, 17.468], [5.587, 4.313, 17.77], [6.284, 0.363, 16.134], [10.596, 4.256, 17.647], [9.158, 2.479, 22.849], [5.378, 9.476, 21.456], [7.904, 9.473, 21.265], [7.867, 4.231, 23.219], [2.617, 7.727, 23.216], [5.418, 0.88, 17.924], [2.654, 5.975, 21.26], [10.903, 7.584, 17.826], [1.579, 5.936, 17.579], [5.378, 5.976, 21.456], [1.242, 0.732, 21.748], [9.307, 0.505, 19.08], [1.453, 9.49, 17.756], [9.27, 4.196, 19.316], [2.935, 9.479, 19.166], [2.759, 2.548, 19.112], [10.309, 7.727, 23.268], [9.396, 7.868, 19.274], [1.244, 7.728, 21.744], [6.496, 7.726, 21.749], [3.908, 5.976, 22.844], [3.908, 2.478, 22.847], [5.058, 7.726, 23.272], [8.182, 5.95, 19.177], [3.909, 9.475, 22.846], [7.901, 2.477, 21.266], [7.864, 0.727, 23.219], [5.478, 7.608, 17.923], [3.094, 9.156, 9.584], [3.041, 3.908, 15.101], [10.376, 8.008, 15.953], [7.934, 9.34, 14.677], [1.153, 9.161, 14.191], [1.02, 2.639, 14.695], [9.352, 9.512, 15.792], [4.428, 7.109, 14.261], [9.445, 2.434, 17.581], [8.012, 2.152, 15.474], [5.826, 8.121, 15.908], [4.188, 2.41, 17.161], [0.819, 1.088, 11.279], [8.561, 6.379, 15.468], [3.577, 9.466, 14.388]]}, "run_times": ["melt and quench of 2 cells with the learned potential PET-MAD, 64 runs (159 atoms): 2,457 to 6,247 s each on 4 vCPUs (AMD EPYC, Intel Xeon).", "r²SCAN relaxation, 128 runs (159 atoms): 148 to 805 s each on 16 vCPUs (AMD EPYC, Intel Xeon).", "HSE06 single point, 4 runs (159 atoms): 485 to 818 s each on 16 vCPUs (AMD EPYC, Intel Xeon)."]}